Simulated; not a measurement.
{"formula": "Ir2Pt", "space_group": "P-3m1", "property": "Bader charges", "method": {"name": "r²SCAN, with Bader's analysis of the density", "program": "our DFT code", "known_error": "In our tests on over 100 crystals, our DFT code's and VASP's mean charges of an element differed by 0.01 e in the median, and by about 0.3 e at most, in perchlorates, where our DFT code's match a calculation with all the electrons."}, "notes": ["A Bader charge is not an oxidation state: in a salt it's usually smaller, and in an alloy it also counts how the atoms share the space.", "Our own script averages the atoms' charges, and gives any maximum of the density on a bond between two like atoms of a non-metal or metalloid to those atoms.", "Electrons between the atoms, as in an electride, count as an atom's unless the density has a maximum there.", "The values leave out spin–orbit coupling."], "values": {"mean_charges_e": {"Ir": 0.05, "Pt": -0.1}, "mean_basin_volumes_Å3": {"Ir": 14.4, "Pt": 14.9}}, "structure": {"cell": {"a": 2.743, "c": 6.708}, "sites": [["Ir", "2d", "1/3", "2/3", 0.3403], ["Pt", "1a", 0, 0, 0]], "relaxed_in": "r²SCAN", "starting_structure": "a calculated one from the Alexandria database"}, "ground_state": {"method": "r²SCAN", "program": "our DFT code", "energy_above_hull_meV_per_atom": 47, "magnetic_order": "none"}, "run_times": {"this_property": ["Our DFT code, r²SCAN single point with Bader charges (3 atoms, 4,608 k-points): 15 s on 4 vCPUs (AMD EPYC)."]}}